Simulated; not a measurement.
{"material": "amorphous Pr₀.₇Al₀.₃O₁.₅ on Ge₇Sn", "family": "amorphous insulators on silicon, germanium and other cubic channels", "design": {"channel": "Ge7Sn", "host": "Pr", "guest": "Al", "share": 0.3, "nitrogen": 0}, "what": "one periodic stack of amorphous Pr₀.₇Al₀.₃O₁.₅ and Ge₇Sn(001), with two interfaces", "formula": "Al15Pr35Sn12Ge76O91", "method": "A stack is periodic, with two abrupt interfaces on Ge₇Sn(001), and has no native oxide, interlayer, hydrogen or fixed charge. The insulator has just enough extra anions to take the electrons of the faces' cut bonds. The channel is an unstrained, ordered cell of eight atoms, and not a random alloy. The insulator was melted and quenched between the faces by the learned potential PET-MAD, with every mass set to 25 u, under restraints that keep the channel whole, its back bonds free of anions, the anions apart and the film unpolarised. Then r²SCAN relaxed it for up to about eight steps at one k-point, with the channel's inner planes held, and lined up the two sides by the potentials at their atoms. The insulator's edges are medians over 6 cells of the glass alone, which PET-MAD quenched and r²SCAN relaxed. They are from PBE0 with 1/ε∞ of exact exchange, in one snapshot of PET-MAD's zero-point and 300 K vibrations. The channel's edges are HSE06's at r²SCAN's lattice, with the valence edge raised as spin–orbit coupling raises r²SCAN's. The code is our DFT code, but for the channel's lattice and spin–orbit shift and the glass's ε∞, which are VASP's.", "check_against_measurements": {"summary": "This method failed its check, against internal photoemission from one group on 12 channels and photoemission from seven groups on silicon. Between channels, a change in the insulator's conduction edge over the channel's valence edge was 0.68 eV off (root mean square), where 0.5 was allowed and predicting no change gives 0.70. A change of insulator was 0.69 eV off for electrons, against 0.64, and 0.87 for holes, against 0.92. Without silica, both were about twice as far off as predicting no change. Against internal photoemission, the conduction edges of insulators other than silica lay 0.5 eV too low on silicon, on average, and 0.5 eV too high on germanium. Barriers for holes were 0.7 eV too high on average, and Al₂O₃'s and HfO₂'s on silicon 0.9 to 2.3 eV too high. Nine of the alloy channels weren't compared, SiGe among them. The channel's gap, which the barrier for electrons subtracts, is unchecked, as are the density, the permittivity and the bonds.", "properties": {}}, "known_limit": "Where our DFT code holds a lanthanide's 4f shell in the core, it uses pslibrary's PAW files with an added f projector. That projector was set by agreement with VASP, so a repeat in VASP isn't wholly independent.", "caveats": ["The potential feels no long-range field, and it sets where the ions near the interface end up, and so the interface's dipole. Melting eight pairs again in r²SCAN moved their mean barriers by up to 0.7 eV, and the standard errors leave that out.", "A stack has a gap if r²SCAN gives it over 0.3 eV at its one k-point. The others are averaged in, and the mean is unsound if they are the majority.", "The learned potential treated Pr as La. DFT has Pr with its 4f shell in the core, so the edges leave out any 4f levels.", "By our own rule, a cell is partly crystallised if its cations' strongest Bragg peak is over half a perfect crystal's. Glassy ones have 0.15 to 0.4 of it, and some lie between.", "The hybrid's gaps of these glasses can miss those of real films by about 2 eV either way. Silica's is 9.9 eV against a measured 8.9 (Afanas'ev and Stesmans, 2000)."], "caution": "Some of these results are doubtful; see the notes after them.", "this_stack": {"electron_barrier_ev": 3.395, "hole_barrier_ev": 1.933, "r2scan_gap_at_one_k_point_ev": 0.45}, "mean_of_all_stacks": {"electron_barrier_ev": 3.337, "hole_barrier_ev": 1.992, "percent_with_a_gap": 80.0}, "partly_crystallised": false, "strongest_bragg_peak_of_the_cations": 0.214, "mean_atom_of_the_channel_faces": {"bonds_to_insulator_anions": 1.938, "bonds_to_insulator_cations": 0.0, "bonds_along_the_face": 0.0, "share_with_under_four_bonds": 0.125}, "largest_force_left_ev_angstrom": 2.175, "quench_ps": 13.8, "structure_from_learned_potential": {"lattice_angstrom": [[11.592, 0.0, 0.0], [0.0, 11.592, 0.0], [0.0, 0.0, 33.086]], "sites_fractional": [["Ge", 0.0414, 0.0216, 0.4447], ["Ge", 0.2468, 0.2293, 0.4326], ["Ge", 0.0471, 0.5068, 0.4418], ["Ge", 0.227, 0.7379, 0.4378], ["Ge", 0.5288, 0.0079, 0.4557], ["Ge", 0.715, 0.2457, 0.4422], ["Ge", 0.5363, 0.5236, 0.4468], ["Ge", 0.7315, 0.7399, 0.4423], ["Ge", 0.1328, 0.3696, 0.3925], ["Sn", 0.4, 0.103, 0.3967], ["Ge", 0.1209, 0.8756, 0.3947], ["Sn", 0.3879, 0.6291, 0.3978], ["Ge", 0.6188, 0.3806, 0.3956], ["Sn", 0.8791, 0.1305, 0.4009], ["Ge", 0.6227, 0.8839, 0.3993], ["Sn", 0.8834, 0.6209, 0.4003], ["Ge", 0.0018, 0.2547, 0.3507], ["Ge", 0.2494, 0.9953, 0.3512], ["Ge", 0.9997, 0.7529, 0.351], ["Ge", 0.2537, 0.4994, 0.3514], ["Ge", 0.5019, 0.2547, 0.3507], ["Ge", 0.7509, 0.9983, 0.3534], ["Ge", 0.5093, 0.7609, 0.3514], ["Ge", 0.7507, 0.4972, 0.3523], ["Ge", 0.125, 0.125, 0.308], ["Ge", 0.375, 0.375, 0.308], ["Ge", 0.125, 0.625, 0.308], ["Ge", 0.375, 0.875, 0.308], ["Ge", 0.625, 0.125, 0.308], ["Ge", 0.875, 0.375, 0.308], ["Ge", 0.625, 0.625, 0.308], ["Ge", 0.875, 0.875, 0.308], ["Ge", 0.0041, 0.9959, 0.2657], ["Ge", 0.2459, 0.2541, 0.2657], ["Ge", 0.0041, 0.4959, 0.2657], ["Ge", 0.2459, 0.7541, 0.2657], ["Ge", 0.5041, 0.9959, 0.2657], ["Ge", 0.7459, 0.2541, 0.2657], ["Ge", 0.5041, 0.4959, 0.2657], ["Ge", 0.7459, 0.7541, 0.2657], ["Ge", 0.125, 0.375, 0.2204], ["Sn", 0.375, 0.125, 0.2204], ["Ge", 0.125, 0.875, 0.2204], ["Sn", 0.375, 0.625, 0.2204], ["Ge", 0.625, 0.375, 0.2204], ["Sn", 0.875, 0.125, 0.2204], ["Ge", 0.625, 0.875, 0.2204], ["Sn", 0.875, 0.625, 0.2204], ["Ge", 0.0041, 0.2541, 0.1752], ["Ge", 0.2459, 0.9959, 0.1752], ["Ge", 0.0041, 0.7541, 0.1752], ["Ge", 0.2459, 0.4959, 0.1752], ["Ge", 0.5041, 0.2541, 0.1752], ["Ge", 0.7459, 0.9959, 0.1752], ["Ge", 0.5041, 0.7541, 0.1752], ["Ge", 0.7459, 0.4959, 0.1752], ["Ge", 0.125, 0.125, 0.1328], ["Ge", 0.375, 0.375, 0.1328], ["Ge", 0.125, 0.625, 0.1328], ["Ge", 0.375, 0.875, 0.1328], ["Ge", 0.625, 0.125, 0.1328], ["Ge", 0.875, 0.375, 0.1328], ["Ge", 0.625, 0.625, 0.1328], ["Ge", 0.875, 0.875, 0.1328], ["Ge", 0.9979, 0.0006, 0.0874], ["Ge", 0.2444, 0.2584, 0.0916], ["Ge", 0.0053, 0.4939, 0.0874], ["Ge", 0.2432, 0.759, 0.0905], ["Ge", 0.5134, 0.9835, 0.0921], ["Ge", 0.7509, 0.2555, 0.0891], ["Ge", 0.4999, 0.4987, 0.0893], ["Ge", 0.7515, 0.7529, 0.0889], ["Ge", 0.1404, 0.3813, 0.0428], ["Sn", 0.3741, 0.115, 0.0541], ["Ge", 0.1253, 0.8795, 0.0441], ["Sn", 0.3882, 0.6507, 0.045], ["Ge", 0.6256, 0.3766, 0.0459], ["Sn", 0.8841, 0.1422, 0.0383], ["Ge", 0.6328, 0.8732, 0.0427], ["Sn", 0.881, 0.6299, 0.0406], ["Ge", 0.0485, 0.2457, 0.9926], ["Ge", 0.2387, 0.0167, 0.002], ["Ge", 0.0319, 0.7441, 0.9946], ["Ge", 0.2452, 0.5332, 0.0001], ["Ge", 0.5183, 0.2242, 0.0102], ["Ge", 0.7227, 0.0311, 0.998], ["Ge", 0.5232, 0.7555, 0.9921], ["Ge", 0.7206, 0.5178, 0.9993], ["Pr", 0.7643, 0.101, 0.6271], ["Pr", 0.0219, 0.2631, 0.8642], ["O", 0.1475, 0.6408, 0.8663], ["O", 0.3058, 0.8903, 0.5538], ["Pr", 0.0553, 0.7434, 0.8137], ["Pr", 0.1394, 0.558, 0.6027], ["O", 0.9494, 0.5353, 0.5902], ["O", 0.0504, 0.9266, 0.842], ["O", 0.1118, 0.7213, 0.6422], ["Pr", 0.4076, 0.3448, 0.7625], ["O", 0.3784, 0.2687, 0.8273], ["O", 0.4013, 0.3968, 0.567], ["O", 0.2807, 0.0428, 0.8084], ["O", 0.9001, 0.6617, 0.8661], ["O", 0.4637, 0.8786, 0.8325], ["O", 0.8176, 0.9391, 0.5586], ["Pr", 0.5665, 0.2318, 0.8624], ["Pr", 0.9459, 0.8054, 0.6], ["Pr", 0.6526, 0.9483, 0.8067], ["O", 0.6727, 0.467, 0.5627], ["O", 0.7418, 0.3191, 0.4876], ["O", 0.2291, 0.7302, 0.7201], ["O", 0.8902, 0.304, 0.5516], ["Pr", 0.5263, 0.5425, 0.9163], ["Al", 0.9408, 0.3409, 0.6783], ["O", 0.248, 0.8102, 0.4829], ["Al", 0.6991, 0.4371, 0.7229], ["Pr", 0.4282, 0.6795, 0.8115], ["O", 0.2819, 0.8958, 0.882], ["O", 0.1574, 0.1217, 0.4576], ["O", 0.5776, 0.3444, 0.7174], ["O", 0.4722, 0.8129, 0.6008], ["O", 0.3685, 0.17, 0.7348], ["Pr", 0.1985, 0.0494, 0.538], ["Pr", 0.5167, 0.1299, 0.6903], ["O", 0.9951, 0.7904, 0.9455], ["O", 0.4784, 0.3557, 0.9087], ["O", 0.0411, 0.3161, 0.9467], ["O", 0.7277, 0.1057, 0.6988], ["O", 0.1213, 0.6188, 0.981], ["O", 0.9071, 0.0678, 0.8817], ["Pr", 0.3115, 0.2511, 0.608], ["Pr", 0.1198, 0.969, 0.9069], ["Pr", 0.7963, 0.1986, 0.7587], ["Pr", 0.8544, 0.9059, 0.7149], ["O", 0.0482, 0.452, 0.6747], ["O", 0.6493, 0.0301, 0.8808], ["O", 0.4171, 0.108, 0.8837], ["O", 0.6323, 0.1281, 0.4647], ["Al", 0.2489, 0.529, 0.8578], ["O", 0.6739, 0.1457, 0.5625], ["O", 0.1409, 0.3531, 0.575], ["Al", 0.3116, 0.91, 0.8313], ["Pr", 0.0301, 0.5566, 0.9106], ["O", 0.9709, 0.7883, 0.75], ["O", 0.8035, 0.4064, 0.684], ["Pr", 0.2854, 0.9242, 0.7374], ["Pr", 0.2755, 0.4476, 0.5173], ["O", 0.0068, 0.996, 0.4948], ["O", 0.3947, 0.2614, 0.9842], ["O", 0.3162, 0.6347, 0.5468], ["Pr", 0.0414, 0.6563, 0.7061], ["O", 0.6765, 0.8307, 0.7333], ["O", 0.6342, 0.146, 0.799], ["O", 0.1632, 0.6044, 0.4558], ["O", 0.7495, 0.2391, 0.9066], ["O", 0.0939, 0.3368, 0.8055], ["Pr", 0.1243, 0.1846, 0.7583], ["Pr", 0.0736, 0.0901, 0.6542], ["O", 0.647, 0.6225, 0.465], ["O", 0.1143, 0.7497, 0.5618], ["O", 0.2006, 0.3845, 0.7372], ["O", 0.8675, 0.7205, 0.6617], ["Al", 0.3117, 0.1451, 0.8467], ["O", 0.7763, 0.9935, 0.9495], ["O", 0.8007, 0.8036, 0.4831], ["Al", 0.0083, 0.2777, 0.5825], ["O", 0.1205, 0.0102, 0.7179], ["O", 0.6029, 0.9954, 0.6325], ["O", 0.4833, 0.2631, 0.6414], ["O", 0.6083, 0.7526, 0.9003], ["O", 0.1892, 0.1549, 0.8794], ["O", 0.1379, 0.1199, 0.9783], ["O", 0.3961, 0.5153, 0.7227], ["Al", 0.3588, 0.6584, 0.7121], ["O", 0.9069, 0.9704, 0.6458], ["O", 0.7538, 0.4677, 0.9502], ["Pr", 0.2991, 0.2998, 0.9258], ["Pr", 0.4726, 0.9266, 0.9077], ["Pr", 0.79, 0.539, 0.8226], ["Al", 0.7529, 0.8189, 0.5338], ["Pr", 0.8522, 0.1175, 0.5251], ["O", 0.597, 0.6152, 0.625], ["O", 0.175, 0.4208, 0.8845], ["O", 0.2918, 0.9531, 0.9586], ["O", 0.7605, 0.4088, 0.7707], ["O", 0.0269, 0.1279, 0.5703], ["O", 0.6099, 0.6195, 0.9842], ["O", 0.9688, 0.2367, 0.7162], ["O", 0.3804, 0.1358, 0.5524], ["Pr", 0.4775, 0.4723, 0.6599], ["Pr", 0.5149, 0.9807, 0.5641], ["O", 0.4686, 0.7318, 0.7408], ["O", 0.2205, 0.0325, 0.6133], ["O", 0.3878, 0.581, 0.8702], ["O", 0.4015, 0.9327, 0.6811], ["O", 0.8342, 0.004, 0.7771], ["Pr", 0.7948, 0.8064, 0.9004], ["Pr", 0.5706, 0.3129, 0.5395], ["O", 0.3952, 0.6779, 0.6615], ["O", 0.2767, 0.4493, 0.6478], ["O", 0.3135, 0.4926, 0.9559], ["O", 0.0403, 0.5655, 0.7738], ["Al", 0.1856, 0.3857, 0.684], ["Al", 0.7723, 0.0889, 0.9055], ["Pr", 0.5601, 0.8048, 0.6613], ["O", 0.6021, 0.822, 0.5322], ["O", 0.8993, 0.4233, 0.879], ["Al", 0.6205, 0.6936, 0.7454], ["O", 0.8157, 0.8874, 0.8405], ["O", 0.0254, 0.4517, 0.4898], ["O", 0.9475, 0.2615, 0.6326], ["O", 0.9726, 0.1439, 0.8077], ["Al", 0.9216, 0.0052, 0.8282], ["O", 0.1908, 0.2413, 0.6697], ["O", 0.3007, 0.3045, 0.4735], ["Al", 0.144, 0.4591, 0.7805], ["Pr", 0.535, 0.6462, 0.5586], ["Pr", 0.8511, 0.4855, 0.5291], ["O", 0.4853, 0.4753, 0.4935], ["Al", 0.2423, 0.7635, 0.5338], ["O", 0.6706, 0.4504, 0.8708], ["Al", 0.7721, 0.3877, 0.9051], ["Pr", 0.284, 0.8388, 0.6262], ["O", 0.2616, 0.8015, 0.7998], ["O", 0.7923, 0.7008, 0.565], ["Pr", 0.7853, 0.5614, 0.6311], ["O", 0.6031, 0.121, 0.9816], ["O", 0.6332, 0.6565, 0.7969], ["O", 0.2696, 0.5141, 0.8049], ["O", 0.6582, 0.5815, 0.7119]]}, "structure_after_r2scan": {"lattice_angstrom": [[11.592, 0.0, 0.0], [0.0, 11.592, 0.0], [0.0, 0.0, 33.086]], "sites_fractional": [["Ge", 0.0435, 0.0325, 0.4466], ["Ge", 0.2483, 0.2361, 0.4322], ["Ge", 0.0374, 0.5029, 0.4412], ["Ge", 0.2173, 0.7355, 0.4408], ["Ge", 0.5302, 0.0021, 0.4572], ["Ge", 0.7131, 0.2448, 0.4441], ["Ge", 0.5313, 0.5239, 0.4506], ["Ge", 0.728, 0.7423, 0.4422], ["Ge", 0.1301, 0.3718, 0.3902], ["Sn", 0.3983, 0.0999, 0.3956], ["Ge", 0.1193, 0.8786, 0.3969], ["Sn", 0.384, 0.6324, 0.4014], ["Ge", 0.613, 0.3791, 0.3979], ["Sn", 0.8784, 0.1339, 0.4026], ["Ge", 0.6188, 0.8834, 0.3956], ["Sn", 0.8789, 0.6215, 0.3979], ["Ge", 0.0003, 0.2527, 0.3503], ["Ge", 0.2472, 0.9937, 0.3512], ["Ge", 0.0013, 0.7554, 0.3513], ["Ge", 0.2557, 0.5021, 0.3519], ["Ge", 0.5004, 0.253, 0.3508], ["Ge", 0.7522, 0.9999, 0.3534], ["Ge", 0.5056, 0.7561, 0.351], ["Ge", 0.7453, 0.4932, 0.3525], ["Ge", 0.125, 0.125, 0.308], ["Ge", 0.375, 0.375, 0.308], ["Ge", 0.125, 0.625, 0.308], ["Ge", 0.375, 0.875, 0.308], ["Ge", 0.625, 0.125, 0.308], ["Ge", 0.875, 0.375, 0.308], ["Ge", 0.625, 0.625, 0.308], ["Ge", 0.875, 0.875, 0.308], ["Ge", 0.0041, 0.9959, 0.2657], ["Ge", 0.2459, 0.2541, 0.2657], ["Ge", 0.0041, 0.4959, 0.2657], ["Ge", 0.2459, 0.7541, 0.2657], ["Ge", 0.5041, 0.9959, 0.2657], ["Ge", 0.7459, 0.2541, 0.2657], ["Ge", 0.5041, 0.4959, 0.2657], ["Ge", 0.7459, 0.7541, 0.2657], ["Ge", 0.125, 0.375, 0.2204], ["Sn", 0.375, 0.125, 0.2204], ["Ge", 0.125, 0.875, 0.2204], ["Sn", 0.375, 0.625, 0.2204], ["Ge", 0.625, 0.375, 0.2204], ["Sn", 0.875, 0.125, 0.2204], ["Ge", 0.625, 0.875, 0.2204], ["Sn", 0.875, 0.625, 0.2204], ["Ge", 0.0041, 0.2541, 0.1752], ["Ge", 0.2459, 0.9959, 0.1752], ["Ge", 0.0041, 0.7541, 0.1752], ["Ge", 0.2459, 0.4959, 0.1752], ["Ge", 0.5041, 0.2541, 0.1752], ["Ge", 0.7459, 0.9959, 0.1752], ["Ge", 0.5041, 0.7541, 0.1752], ["Ge", 0.7459, 0.4959, 0.1752], ["Ge", 0.125, 0.125, 0.1328], ["Ge", 0.375, 0.375, 0.1328], ["Ge", 0.125, 0.625, 0.1328], ["Ge", 0.375, 0.875, 0.1328], ["Ge", 0.625, 0.125, 0.1328], ["Ge", 0.875, 0.375, 0.1328], ["Ge", 0.625, 0.625, 0.1328], ["Ge", 0.875, 0.875, 0.1328], ["Ge", 0.9955, 0.9987, 0.088], ["Ge", 0.2435, 0.2588, 0.0925], ["Ge", 0.0022, 0.4954, 0.0884], ["Ge", 0.2427, 0.758, 0.0908], ["Ge", 0.5094, 0.9933, 0.0895], ["Ge", 0.7515, 0.2512, 0.0892], ["Ge", 0.4934, 0.5011, 0.0895], ["Ge", 0.7499, 0.7547, 0.0891], ["Ge", 0.1344, 0.3799, 0.0453], ["Sn", 0.3598, 0.1158, 0.0494], ["Ge", 0.115, 0.8694, 0.0448], ["Sn", 0.3818, 0.6493, 0.0437], ["Ge", 0.6239, 0.3776, 0.048], ["Sn", 0.8803, 0.1351, 0.0374], ["Ge", 0.6238, 0.8677, 0.0437], ["Sn", 0.8767, 0.6277, 0.0401], ["Ge", 0.046, 0.2443, 0.9958], ["Ge", 0.2254, 0.0014, 0.0029], ["Ge", 0.0295, 0.7318, 0.9933], ["Ge", 0.2398, 0.5236, 0.0015], ["Ge", 0.5412, 0.251, 0.9915], ["Ge", 0.7194, 0.0189, 0.9995], ["Ge", 0.5194, 0.7494, 0.9917], ["Ge", 0.7165, 0.512, 0.0015], ["Pr", 0.7648, 0.0999, 0.6339], ["Pr", 0.0186, 0.2487, 0.8649], ["O", 0.1445, 0.6072, 0.8645], ["O", 0.2567, 0.8651, 0.5631], ["Pr", 0.0474, 0.7257, 0.8151], ["Pr", 0.1334, 0.5561, 0.6044], ["O", 0.9362, 0.539, 0.5981], ["O", 0.0451, 0.912, 0.8428], ["O", 0.108, 0.7282, 0.6397], ["Pr", 0.397, 0.3301, 0.7675], ["O", 0.3794, 0.2519, 0.8343], ["O", 0.4061, 0.3848, 0.5708], ["O", 0.2795, 0.0234, 0.8135], ["O", 0.8948, 0.6413, 0.8681], ["O", 0.4576, 0.8536, 0.8354], ["O", 0.8187, 0.9357, 0.56], ["Pr", 0.5612, 0.2039, 0.8671], ["Pr", 0.9326, 0.7905, 0.6023], ["Pr", 0.6488, 0.932, 0.8091], ["O", 0.6781, 0.4697, 0.5703], ["O", 0.7331, 0.3066, 0.4914], ["O", 0.2274, 0.7466, 0.7161], ["O", 0.8903, 0.3084, 0.5548], ["Pr", 0.5211, 0.5259, 0.9202], ["Al", 0.9342, 0.3359, 0.6828], ["O", 0.2326, 0.7992, 0.4876], ["Al", 0.691, 0.4272, 0.7288], ["Pr", 0.4111, 0.6515, 0.8088], ["O", 0.2736, 0.8689, 0.8841], ["O", 0.161, 0.1312, 0.4583], ["O", 0.5643, 0.3414, 0.7248], ["O", 0.4689, 0.8144, 0.6031], ["O", 0.3548, 0.152, 0.7407], ["Pr", 0.1918, 0.0392, 0.5455], ["Pr", 0.5111, 0.1239, 0.6941], ["O", 0.9903, 0.7823, 0.945], ["O", 0.4857, 0.3185, 0.9286], ["O", 0.0441, 0.3159, 0.9498], ["O", 0.718, 0.1046, 0.704], ["O", 0.1179, 0.6068, 0.9785], ["O", 0.9035, 0.0561, 0.8834], ["Pr", 0.3078, 0.2468, 0.6125], ["Pr", 0.1121, 0.9529, 0.9068], ["Pr", 0.7913, 0.1867, 0.7637], ["Pr", 0.8507, 0.8953, 0.7177], ["O", 0.0401, 0.4491, 0.6807], ["O", 0.643, 0.0098, 0.8836], ["O", 0.4092, 0.0886, 0.8899], ["O", 0.6389, 0.1136, 0.4611], ["Al", 0.2511, 0.4993, 0.8607], ["O", 0.6739, 0.1428, 0.5682], ["O", 0.1387, 0.3515, 0.5768], ["Al", 0.3054, 0.8851, 0.8336], ["Pr", 0.0272, 0.5334, 0.9108], ["O", 0.9662, 0.7777, 0.7525], ["O", 0.7937, 0.3958, 0.6891], ["Pr", 0.2836, 0.9313, 0.7421], ["Pr", 0.2849, 0.4367, 0.5226], ["O", 0.0084, 0.0079, 0.4966], ["O", 0.3936, 0.2218, 0.0009], ["O", 0.2839, 0.6187, 0.5523], ["Pr", 0.0447, 0.6587, 0.7061], ["O", 0.6753, 0.8181, 0.7369], ["O", 0.6298, 0.1316, 0.8047], ["O", 0.153, 0.599, 0.4538], ["O", 0.7383, 0.2157, 0.9133], ["O", 0.0839, 0.3351, 0.8078], ["Pr", 0.1152, 0.1789, 0.7594], ["Pr", 0.0673, 0.0856, 0.6567], ["O", 0.646, 0.6241, 0.4633], ["O", 0.067, 0.7101, 0.555], ["O", 0.2021, 0.3674, 0.7396], ["O", 0.8615, 0.7151, 0.666], ["Al", 0.3087, 0.1264, 0.8513], ["O", 0.7726, 0.9743, 0.9515], ["O", 0.7943, 0.8108, 0.4823], ["Al", 0.0052, 0.277, 0.5864], ["O", 0.1152, 0.0073, 0.7197], ["O", 0.6002, 0.9946, 0.6382], ["O", 0.4763, 0.2639, 0.6474], ["O", 0.6087, 0.7235, 0.9052], ["O", 0.1841, 0.1396, 0.8835], ["O", 0.1442, 0.1244, 0.9802], ["O", 0.3848, 0.5257, 0.733], ["Al", 0.3537, 0.6654, 0.7151], ["O", 0.9008, 0.9638, 0.6493], ["O", 0.7419, 0.4459, 0.9543], ["Pr", 0.2826, 0.2706, 0.9327], ["Pr", 0.4664, 0.8978, 0.9069], ["Pr", 0.7652, 0.5216, 0.8296], ["Al", 0.747, 0.8249, 0.5334], ["Pr", 0.8533, 0.12, 0.5301], ["O", 0.5921, 0.615, 0.6311], ["O", 0.1801, 0.3935, 0.8895], ["O", 0.2776, 0.9399, 0.9593], ["O", 0.7581, 0.3983, 0.7754], ["O", 0.0217, 0.1265, 0.5753], ["O", 0.6008, 0.6078, 0.9859], ["O", 0.96, 0.2284, 0.7193], ["O", 0.3729, 0.1242, 0.5556], ["Pr", 0.4696, 0.4732, 0.6678], ["Pr", 0.5217, 0.9888, 0.5717], ["O", 0.4663, 0.7365, 0.7429], ["O", 0.2225, 0.0374, 0.6182], ["O", 0.3884, 0.5559, 0.8726], ["O", 0.4053, 0.9358, 0.6863], ["O", 0.8284, 0.9921, 0.7803], ["Pr", 0.7941, 0.7882, 0.9029], ["Pr", 0.5826, 0.3167, 0.5468], ["O", 0.3946, 0.6751, 0.6649], ["O", 0.2714, 0.4517, 0.6527], ["O", 0.3133, 0.4648, 0.9608], ["O", 0.0648, 0.5659, 0.7699], ["Al", 0.1788, 0.3824, 0.6867], ["Al", 0.7682, 0.0683, 0.9076], ["Pr", 0.5566, 0.8042, 0.6664], ["O", 0.5964, 0.8371, 0.5322], ["O", 0.8872, 0.3997, 0.8833], ["Al", 0.6134, 0.6841, 0.7486], ["O", 0.8107, 0.8736, 0.8434], ["O", 0.0001, 0.4482, 0.4872], ["O", 0.9414, 0.2592, 0.6363], ["O", 0.9682, 0.1327, 0.8097], ["Al", 0.9165, 0.9917, 0.8297], ["O", 0.1808, 0.2414, 0.6703], ["O", 0.3152, 0.3229, 0.4667], ["Al", 0.147, 0.4485, 0.7816], ["Pr", 0.5469, 0.6555, 0.5647], ["Pr", 0.8542, 0.4984, 0.5368], ["O", 0.4908, 0.4829, 0.4992], ["Al", 0.2054, 0.7437, 0.5373], ["O", 0.6531, 0.4207, 0.8764], ["Al", 0.7615, 0.3633, 0.9098], ["Pr", 0.2825, 0.8392, 0.634], ["O", 0.253, 0.7823, 0.8004], ["O", 0.7699, 0.6988, 0.563], ["Pr", 0.7752, 0.5505, 0.6403], ["O", 0.5985, 0.1117, 0.9842], ["O", 0.6192, 0.637, 0.7993], ["O", 0.2769, 0.4824, 0.8082], ["O", 0.6493, 0.5701, 0.7153]]}, "definitions": "The barrier for holes is the channel's valence edge less the insulator's, and that for electrons is the insulator's conduction edge less the channel's. By our own rule, the glass's valence edge passes over one filled level for every 20 anions, which in oxides usually puts it 0.2 to 0.7 eV under the highest, and with nitrogen can put it further. Its conduction edge passes over up to as many empty levels that are spread over fewer than ten atoms.", "notes_on_the_results": {"caveats": ["The channel has next to no gap in this calculation, and any that the real one has would lower the barrier for electrons."]}, "run_times": ["r²SCAN and HSE06 on the channel's crystal in our DFT code (8 atoms): 55 s on 16 vCPUs (Intel Xeon).", "melt, quench and vibrations of the glass with PET-MAD, 6 runs (100 atoms): 1,704 to 2,248 s each on 4 vCPUs (AMD EPYC).", "r²SCAN relaxation of the glass in our DFT code, 6 runs (100 atoms): 174 to 504 s each on 16 vCPUs (AMD EPYC).", "levels of the glass in our DFT code, once with HSE06 and twice with dielectric-dependent PBE0, 6 runs (100 atoms): 369 to 970 s each on 16 vCPUs (AMD EPYC, Intel Xeon).", "melt and quench of the insulator on the channel with PET-MAD, 10 runs (229 atoms): 411 to 1,813 s each on 16 vCPUs (AMD EPYC, Intel Xeon).", "r²SCAN relaxation of the stack in our DFT code, 10 runs (229 atoms): 398 to 864 s each on 16 vCPUs (AMD EPYC, Intel Xeon)."]}